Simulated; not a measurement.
{"formula": "Rh2ZnIn", "space_group": "Fm-3m", "property": "plasma frequency and Fermi velocity", "method": {"name": "r²SCAN", "program": "The DFT code and BoltzTraP2 26.3.1", "known_error": "In our tests on 28 metals, its plasma frequencies missed the measured ones by 13% in the median and were mostly too high, most of all in the magnets Fe and FeSn, at 1.7 and 2.6 times the measured."}, "notes": ["BoltzTraP2 interpolated the bands from 120 irreducible k-points. The sums over the Fermi surface are at 300 K, without spin–orbit coupling. The plasma frequency is Drude's, unscreened. All electrons are taken to have one mean free path λ, which isn't calculated. Correlations that make electrons heavier are left out."], "structure": {"cell": {"a": 6.201}, "sites": [["Rh", "8c", 0.25, 0.25, 0.25], ["Zn", "4a", 0, 0, 0], ["In", "4b", 0.5, 0.5, 0.5]], "relaxed_in": "r²SCAN", "starting_structure": "a calculated one from the Open Quantum Materials Database"}, "values": {"plasma_frequency_eV": 5.67, "rms_fermi_velocity_1e5_m_per_s": 7.63, "resistivity_times_mean_free_path_1e-16_ohm_m2": 12.7}, "ground_state": {"method": "r²SCAN", "program": "dft", "energy_above_hull_meV_per_atom": 0, "magnetic_order": "none"}, "notes_on_the_results": {"notes": ["On their own k-mesh, these sums have 0.31 states per eV and atom at the Fermi level."]}, "run_times": {"this_property": ["r²SCAN single point with band energies, 3 runs (4 atoms, 9×9×9 k-mesh): from 6 s (bands at 56 k-points) to 8 s (bands at 320 k-points) on 4 vCPUs (AMD EPYC), summing to 20 s.", "BoltzTraP2, band interpolation and Boltzmann transport, 2 runs (4 atoms, 4 bands): 9 s (120 irreducible k-points) and 10 s (56 irreducible k-points) on 4 vCPUs (AMD EPYC).", "Together these used 2.6 vCPU-minutes."]}}